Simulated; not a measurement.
{"formula": "Hf2ZrPd3", "space_group": "P4/mmm", "property": "optical response and colour of a metal", "method": {"name": "r²SCAN", "program": "dft", "known_error": "In our tests on 21 metals, its reflectance near 633 nm missed the measured one by 4 percentage points in the median, but by 19 to 28 in copper, TiN and AuAl₂, and in an earlier test by 38 in VN."}, "notes": ["The spectrum is that of independent particles, without local fields or spin–orbit coupling. The free electrons' damping isn't calculated, but taken as 0.1 eV. The transitions between bands are smeared by 0.1 eV, and their lifetimes, which would smooth peaks and dips, are left out.", "A reflectance is a flat surface's at normal incidence, and the colour is that of its mirror reflection in daylight. They and ε are means over polarisations. The film is free-standing and has that mean ε, and the sunlight is AM1.5G. The sphere is far smaller than the wavelength, and a value for a range is a mean over photon energy. The dip is the lowest clear local minimum from 390 to 750 nm, and its place is only rough.", "These are the figures of the magnetic order that is given, and can change much with that order. The plasma energy and colour can be far off if the moments are false.", "The lowest plasmon is taken as the first energy at which ε₁ rises through zero with an ε₂ under 2, or under 5 if that zero is sharp. The strongest peak of energy loss can lie far higher. Over 8 eV ε₁ often grazes zero, so the plasmon can be many eV wide, and another zero could have counted. Its energy hasn't been tested against measurement."], "caution": "The crystal's structure or ground state is in some doubt; see the notes after the results.", "values": {"unscreened_plasma_energy_of_free_electrons_eV": 4.93, "least_unscreened_plasma_energy_over_polarisations_eV": 2.89, "polarisation_of_plasmon_and_onset": "across c", "lowest_plasmon_eV": 11.88, "interband_onset_eV": null, "reflectance_percent": {"450 nm": 30, "550 nm": 58, "633 nm": 65, "650 nm": 65}, "permittivity_at_633_nm": {"ε1": -9.0, "ε2": 12}, "dip_in_reflectance": {"wavelength_nm": 400, "reflectance_percent": 23}, "interband_ε2": {"0.5 eV": 84, "0.75 eV": 64, "1 eV": 35, "1.25 eV": 23, "1.5 eV": 15, "2 eV": 11, "3 eV": 4.8, "5 eV": 12}, "plasmonic_quality_−ε1/ε2_at_633_nm": 0.78, "colour_CIELAB": {"L*": 80, "a*": -3, "b*": 29, "C*": 29}, "sunlight_absorbed_by_an_opaque_piece_percent": 36, "daylight_through_a_10_nm_film_percent": 44, "width_of_hyperbolic_range_eV": 0.0, "absorption_of_a_small_sphere_in_water_um2_per_um3": {"400 to 700 nm": 30, "700 to 1350 nm": 5.1}, "mean_interband_ε2_from_800_to_2500_nm": 43}, "structure": {"cell": {"a": 3.327, "c": 9.988}, "sites": [["Hf", "2g", 0, 0, 0.3345], ["Zr", "1a", 0, 0, 0], ["Pd", "1d", 0.5, 0.5, 0.5], ["Pd", "2h", 0.5, 0.5, 0.1898]], "relaxed_in": "r²SCAN", "starting_structure": "a calculated one from the Alexandria database"}, "ground_state": {"method": "r²SCAN", "program": "dft", "energy_above_hull_meV_per_atom": 75, "magnetic_order": "ferromagnetic", "kind_of_order_is_decided_in_this_method": false}, "notes_on_the_results": {"notes": ["The free electrons' plasma energy is 4.93 eV (5.7 across c and 2.9 along c). The plasmon is given for light polarised across c, where the crystal conducts best. That polarisation's ε₁ first rises through zero at 2.75 eV, but with an ε₂ of 4.6 that is too damped to count as a plasmon. With such a loss a zero counts only if its width is under a fifth of its energy, and this one's width is 0.87 eV. The lowest zero that is sharp, or has little loss, is the plasmon at 11.88 eV.", "Up to 8 eV, the mean ε₂ of the transitions between bands has a local peak of 13 at 4.8 eV. For light polarised across c, the ε₂ of the transitions between bands is already over 1 at 0.3 eV, the lowest energy that is looked at, so no onset is given. A clear window, in which it stays under 1 just above the plasmon, is looked for only where the plasmon lies under 5 eV.", "At 633 nm, depending on the polarisation, it reflects 63% across c and 68% along c, a contrast of 4 points by the unrounded values.", "Between 0.5 and 5 eV, a small sphere of it in water absorbs with its most prominent peak at 2.54 eV, where its cross-section for each volume is 47 μm² per μm³ and ε is −2.2 + 5.3i for the polarisation that absorbs most. The sphere's plasmon needs ε₁ near −3.5 and a small ε₂.", "From 0.3 eV, the lowest energy that is looked at, to 0.64 eV, ε₁ is negative for one polarisation and positive for another, and that is the widest of several such stretches. But to count as hyperbolic it has to be larger in size than ε₂ in both, and no such range is 0.05 eV wide. Within that stretch it comes nearest at 0.48 eV, where ε is −122 + 99i across c and 54 + 114i along c.", "The remaining notes are on the crystal's structure and ground state.", "The magnetic order is undecided, since the lowest states are too close to rank with confidence. DFT often gives a metal weak moments that the real one lacks, so this one's may not be real."]}, "run_times": {"this_property": ["r²SCAN single point with independent-particle optics (6 atoms, 1,024 k-points, 125 bands, k·p interpolation between the k-points, spin-polarised): 3.8 min on 4 vCPUs (AMD EPYC)."]}}